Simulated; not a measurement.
{"material": "amorphous SiO₂/largely crystalline HfO₂ with an oxide layer of 75% Mo and 25% La", "family": "dipole layers between amorphous silica and largely crystalline hafnia", "design": {"dopant": "Mo", "codopant": "La", "share": 25}, "added_cations_1e14_per_cm2": {"La": 1.81, "Mo": 5.44}, "method": "Learned potentials made this structure. NEP89 quenched the two films, and PET-MAD relaxed them, and then, with every mass set to 25 u, melted the middle of the stack at 5000 K, held it at 3200 K for 4.5 ps, cooled it to 1400 K in 9 ps and then to 100 K, and relaxed it. r²SCAN at 500 eV (PAW, Γ point, dipole correction) then relaxed it for up to 12 steps, towards 0.12 eV/Å. Atoms tagged 0 stayed where the potentials put them, and those tagged 2 moved as one body. The undoped stacks' and crystalline oxides' values were calculated beforehand in the DFT code, with the same PAW files. A threshold shift is the vacuum step of a blank, which is the same stack with a layer of HfO₂, less this stack's.", "check_against_measurements": "This method missed its check: for six elements, differences between mean shifts were 0.32 V off, where 0.25 was allowed and predicting no change gives 0.44. That supports a large change's direction, and not its size. The other quantities are unchecked. No measured shift was compared for Mo.", "limits": "There is no silicon channel, gate metal or fixed charge, and the layer was put at the interface by hand. The potentials have no explicit long-range electrostatics. PET-MAD's energies favour large dipoles more than r²SCAN's do, so it probably exaggerates differences between layers. The slab's free faces can set its gap. The melt's height is fixed by an assumed volume for each oxide, which the added thickness mostly repeats.", "note": "This is one small glass. Its step scatters from glass to glass by 0.6 to 1.2 V, depending on the layer, so only the mean of many is a prediction. A state's shares are as the DFT code divides it among the atoms, and another division would give other shares.", "zero_of_the_shifts": "The blank only adds HfO₂ to HfO₂, which should shift nothing, yet its vacuum step lies 0.26 ± 0.05 V from that of the stack with no layer, for an unknown cause. So the zero of these shifts is unsure by about that much, and those from the blank were mostly more negative than the measured ones.", "threshold_shift_of_all_cells_V": {"mean": -0.326, "standard_error": 0.084, "cells": 125, "mean_from_the_stack_with_no_layer": -0.053}, "r2SCAN": {"vacuum_step_hafnia_less_silica_eV": -0.007, "slab_gap_eV": 1.821, "highest_filled_state_shares": {"O": 0.95, "Si": 0.0, "Hf": 0.05, "Mo": 0.0, "La": 0.0}, "lowest_empty_state_shares": {"O": 0.4, "Si": 0.01, "Hf": 0.01, "Mo": 0.57, "La": 0.01}, "threshold_shift_V": -1.283, "largest_force_left_eV_per_angstrom": 0.088, "dopants": {"La": {"effective_coordination_number": 5.77, "oxygen_bond_angstrom": 2.429, "share_of_its_oxygens_on_Si": 0.0, "share_of_its_oxygens_on_Hf": 0.42}, "Mo": {"effective_coordination_number": 4.41, "oxygen_bond_angstrom": 1.809, "share_of_its_oxygens_on_Si": 0.04, "share_of_its_oxygens_on_Hf": 0.56}}, "Si_O_Si_bridges": 47, "oxygens_on_one_Si": 2, "O_O_bonds": 0}, "structure_from_the_learned_potentials": {"cell_angstrom": [10.5, 10.5, 31.0], "elements": "O Si O Si O O O Si Si Si Si O O O O O O O Si O O O O O O O O Si Si O O O Si Si Si Si O O O O O Si O Si Si O O Si O O O Si Si Si O O Si O O O O O O O O O O Si Si O O Si O O O Hf Hf O O O O Hf Hf O O Hf O O O Hf Hf O Hf O O O O O O Hf Hf Hf O Hf Hf O O O O O O O O O Hf Hf Hf O O O O Hf Hf O O O Hf O O Hf O Hf Hf O Hf O O O O Hf O O O O O O Mo Mo O O O Mo O O O O La O O O Mo La O O O Mo O O O O Mo O O", "tags": "00011100100010000111001100100010110000110000111000011111110011111011111012211122112222122111112111222211121111111112222122222211112121212212222211111111111111111111111111111", "positions_angstrom": [[5.39, 8.342, 6.07], [2.246, 3.444, 6.154], [2.34, 6.485, 8.138], [2.296, 8.984, 11.798], [9.082, 5.189, 10.933], [6.11, 9.284, 12.908], [1.194, 2.421, 5.437], [0.856, 8.887, 6.653], [7.788, 4.402, 10.336], [4.861, 2.137, 6.769], [2.404, 6.354, 6.509], [0.125, 1.775, 7.762], [9.587, 9.522, 10.659], [1.341, 10.381, 6.215], [5.27, 7.155, 8.386], [6.27, 3.005, 6.781], [5.158, 4.375, 8.629], [3.24, 3.689, 10.145], [1.612, 1.364, 11.49], [5.557, 6.77, 12.746], [3.773, 2.955, 5.862], [7.704, 4.504, 8.664], [8.749, 9.869, 13.133], [3.947, 4.766, 12.348], [3.962, 6.274, 6.14], [1.108, 8.76, 8.25], [2.308, 8.092, 10.45], [6.443, 4.4, 7.634], [5.823, 9.786, 6.684], [7.312, 9.922, 6.095], [7.286, 0.304, 10.375], [1.628, 7.661, 5.914], [5.534, 5.169, 12.499], [6.879, 1.704, 11.074], [0.986, 2.712, 8.742], [5.941, 8.342, 9.242], [6.418, 5.698, 6.641], [5.719, 9.681, 8.313], [2.567, 0.053, 11.525], [0.806, 8.908, 12.574], [4.353, 1.982, 8.32], [0.433, 1.247, 6.258], [5.031, 0.62, 6.21], [8.786, 10.09, 6.648], [10.049, 9.93, 12.156], [5.153, 8.404, 10.649], [3.524, 8.444, 12.723], [1.553, 7.498, 9.152], [9.752, 8.802, 6.385], [9.444, 0.815, 5.796], [1.853, 4.984, 5.819], [2.697, 4.045, 11.626], [0.119, 5.17, 10.395], [5.091, 8.221, 12.255], [0.182, 0.924, 12.147], [2.24, 2.627, 12.297], [7.198, 10.371, 13.367], [5.456, 2.33, 10.6], [0.121, 3.906, 9.389], [8.699, 10.322, 8.263], [7.537, 8.306, 9.546], [6.455, 4.925, 11.152], [6.097, 4.411, 13.807], [0.313, 6.614, 9.704], [1.447, 1.731, 9.934], [2.088, 3.343, 7.753], [1.349, 4.968, 11.474], [8.307, 9.744, 9.695], [4.564, 3.101, 9.455], [7.981, 2.83, 10.726], [6.89, 1.305, 12.66], [5.295, 6.881, 6.784], [6.017, 2.275, 19.958], [7.779, 0.531, 25.559], [7.451, 9.281, 23.746], [4.881, 5.891, 21.435], [7.242, 0.595, 20.19], [0.91, 7.678, 21.887], [10.22, 0.536, 25.508], [4.923, 9.287, 23.55], [0.658, 9.591, 19.827], [1.997, 3.878, 20.23], [1.089, 4.031, 24.035], [2.528, 4.029, 25.561], [4.97, 7.535, 25.508], [8.925, 5.781, 25.135], [5.902, 5.46, 19.851], [7.779, 4.031, 25.563], [2.202, 2.281, 23.747], [9.873, 2.267, 21.478], [6.399, 4.206, 15.742], [3.526, 7.427, 21.115], [7.209, 3.998, 20.195], [6.064, 0.537, 21.89], [2.529, 0.53, 25.561], [8.749, 0.442, 21.603], [8.749, 7.483, 21.921], [0.861, 0.665, 21.87], [7.451, 2.282, 23.748], [3.674, 5.78, 25.136], [3.675, 9.279, 25.134], [6.339, 4.032, 24.036], [3.419, 8.674, 16.741], [9.868, 5.938, 21.382], [9.783, 9.108, 21.481], [2.201, 9.281, 23.746], [1.158, 5.704, 20.082], [3.234, 2.225, 19.946], [3.53, 0.386, 21.595], [0.817, 3.863, 21.891], [5.736, 7.821, 17.844], [3.581, 4.235, 21.388], [8.79, 4.135, 21.561], [8.543, 2.259, 19.829], [4.649, 2.267, 21.436], [1.088, 0.531, 24.035], [8.925, 2.281, 25.136], [10.22, 4.036, 25.505], [10.174, 2.288, 23.551], [5.94, 7.604, 21.939], [7.78, 7.531, 25.56], [1.089, 7.531, 24.033], [8.924, 9.281, 25.135], [2.529, 7.529, 25.559], [10.173, 9.29, 23.549], [10.173, 5.79, 23.549], [4.704, 9.186, 21.385], [7.813, 5.588, 15.96], [5.738, 9.721, 19.706], [1.794, 7.643, 19.931], [2.201, 5.779, 23.746], [2.067, 0.582, 20.18], [6.339, 7.531, 24.035], [3.255, 6.632, 18.535], [6.338, 0.53, 24.034], [7.312, 4.066, 17.893], [7.452, 5.78, 23.749], [10.22, 7.536, 25.506], [8.672, 5.493, 19.486], [3.674, 2.28, 25.137], [4.924, 2.287, 23.552], [4.969, 4.035, 25.508], [4.97, 0.532, 25.507], [4.923, 5.79, 23.551], [0.314, 2.124, 15.678], [7.546, 0.866, 17.875], [6.656, 1.215, 16.383], [4.63, 9.076, 18.002], [1.002, 7.926, 17.912], [8.592, 9.551, 19.453], [6.072, 3.964, 21.936], [8.606, 5.363, 17.641], [10.057, 7.52, 19.876], [2.18, 0.064, 14.928], [3.027, 2.819, 15.546], [5.258, 0.005, 17.112], [1.445, 8.508, 15.71], [10.028, 9.864, 17.058], [5.395, 2.443, 16.419], [2.131, 6.119, 15.966], [3.156, 5.46, 17.228], [9.842, 1.899, 17.801], [6.974, 0.038, 14.97], [8.821, 7.328, 17.5], [1.82, 1.051, 17.692], [9.758, 8.624, 18.357], [3.239, 9.332, 19.452], [4.801, 5.156, 16.535], [7.794, 2.493, 15.761], [0.654, 2.26, 19.821], [1.962, 1.543, 15.936], [2.388, 4.113, 18.078], [10.039, 4.462, 17.334]]}, "structure_after_r2SCAN": {"cell_angstrom": [10.5, 10.5, 31.0], "elements": "O Si O Si O O O Si Si Si Si O O O O O O O Si O O O O O O O O Si Si O O O Si Si Si Si O O O O O Si O Si Si O O Si O O O Si Si Si O O Si O O O O O O O O O O Si Si O O Si O O O Hf Hf O O O O Hf Hf O O Hf O O O Hf Hf O Hf O O O O O O Hf Hf Hf O Hf Hf O O O O O O O O O Hf Hf Hf O O O O Hf Hf O O O Hf O O Hf O Hf Hf O Hf O O O O Hf O O O O O O Mo Mo O O O Mo O O O O La O O O Mo La O O O Mo O O O O Mo O O", "tags": "00011100100010000111001100100010110000110000111000011111110011111011111012211122112222122111112111222211121111111112222122222211112121212212222211111111111111111111111111111", "positions_angstrom": [[5.39, 8.342, 6.07], [2.246, 3.444, 6.154], [2.34, 6.485, 8.138], [2.356, 9.011, 11.749], [9.094, 5.194, 10.931], [6.16, 9.315, 12.94], [1.194, 2.421, 5.437], [0.856, 8.887, 6.653], [7.798, 4.418, 10.326], [4.861, 2.137, 6.769], [2.404, 6.354, 6.509], [0.125, 1.775, 7.762], [9.642, 9.512, 10.602], [1.341, 10.381, 6.215], [5.27, 7.155, 8.386], [6.27, 3.005, 6.781], [5.158, 4.375, 8.629], [3.253, 3.696, 10.138], [1.668, 1.376, 11.467], [5.578, 6.808, 12.704], [3.773, 2.955, 5.862], [7.704, 4.504, 8.664], [8.798, 9.873, 13.048], [3.986, 4.796, 12.316], [3.962, 6.274, 6.14], [1.108, 8.76, 8.25], [2.348, 8.079, 10.43], [6.443, 4.4, 7.634], [5.823, 9.786, 6.684], [7.312, 9.922, 6.095], [7.318, 0.306, 10.366], [1.628, 7.661, 5.914], [5.572, 5.212, 12.437], [6.904, 1.711, 11.054], [0.986, 2.712, 8.742], [5.941, 8.342, 9.242], [6.418, 5.698, 6.641], [5.719, 9.681, 8.313], [2.626, 0.068, 11.437], [0.873, 8.946, 12.529], [4.353, 1.982, 8.32], [0.433, 1.247, 6.258], [5.031, 0.62, 6.21], [8.786, 10.09, 6.648], [10.099, 9.94, 12.094], [5.177, 8.46, 10.652], [3.565, 8.506, 12.712], [1.553, 7.498, 9.152], [9.752, 8.802, 6.385], [9.444, 0.815, 5.796], [1.853, 4.984, 5.819], [2.73, 4.066, 11.625], [0.13, 5.167, 10.403], [5.14, 8.274, 12.262], [0.232, 0.931, 12.098], [2.29, 2.633, 12.28], [7.271, 10.405, 13.35], [5.476, 2.329, 10.583], [0.121, 3.906, 9.389], [8.699, 10.322, 8.263], [7.542, 8.302, 9.534], [6.449, 4.98, 11.06], [6.252, 4.463, 13.667], [0.321, 6.614, 9.708], [1.485, 1.743, 9.914], [2.088, 3.343, 7.753], [1.366, 4.964, 11.467], [8.322, 9.734, 9.691], [4.573, 3.1, 9.456], [7.992, 2.846, 10.704], [6.924, 1.321, 12.627], [5.295, 6.881, 6.784], [6.312, 2.668, 19.656], [8.073, 0.936, 25.251], [7.744, 9.686, 23.438], [5.188, 6.282, 21.126], [7.533, 0.982, 19.906], [1.205, 8.087, 21.57], [10.513, 0.941, 25.2], [5.216, 9.692, 23.242], [0.931, 9.995, 19.522], [2.288, 4.268, 19.916], [1.382, 4.436, 23.727], [2.822, 4.435, 25.253], [5.263, 7.941, 25.2], [9.218, 6.186, 24.827], [6.202, 5.854, 19.529], [8.072, 4.436, 25.255], [2.495, 2.686, 23.439], [10.167, 2.668, 21.17], [6.673, 4.484, 15.598], [3.829, 7.812, 20.793], [7.504, 4.398, 19.877], [6.353, 0.938, 21.588], [2.822, 0.935, 25.253], [9.05, 0.841, 21.303], [9.042, 7.868, 21.6], [1.161, 1.08, 21.563], [7.745, 2.687, 23.44], [3.967, 6.185, 24.828], [3.968, 9.684, 24.827], [6.632, 4.438, 23.728], [3.756, 9.024, 16.418], [10.17, 6.323, 21.077], [10.07, 9.496, 21.188], [2.494, 9.686, 23.438], [1.457, 6.094, 19.764], [3.519, 2.612, 19.653], [3.825, 0.773, 21.286], [1.11, 4.265, 21.572], [6.05, 8.19, 17.567], [3.876, 4.639, 21.055], [9.081, 4.536, 21.252], [8.842, 2.651, 19.53], [4.945, 2.67, 21.128], [1.381, 0.936, 23.727], [9.218, 2.687, 24.828], [10.513, 4.441, 25.197], [10.467, 2.693, 23.243], [6.233, 7.999, 21.628], [8.073, 7.936, 25.252], [1.382, 7.936, 23.725], [9.218, 9.686, 24.827], [2.822, 7.935, 25.251], [10.466, 9.695, 23.241], [10.466, 6.195, 23.242], [5.005, 9.569, 21.101], [8.044, 5.934, 15.671], [6.03, 10.09, 19.422], [2.087, 8.023, 19.628], [2.495, 6.185, 23.438], [2.358, 0.974, 19.894], [6.632, 7.936, 23.727], [3.552, 7.011, 18.227], [6.631, 0.936, 23.726], [7.642, 4.412, 17.609], [7.745, 6.185, 23.441], [10.513, 7.941, 25.198], [8.978, 5.886, 19.154], [3.967, 2.685, 24.829], [5.217, 2.692, 23.244], [5.262, 4.44, 25.2], [5.263, 0.938, 25.199], [5.216, 6.195, 23.243], [0.584, 2.537, 15.325], [7.841, 1.207, 17.656], [6.898, 1.521, 16.199], [4.903, 9.408, 17.738], [1.318, 8.346, 17.622], [8.863, 9.907, 19.175], [6.365, 4.367, 21.62], [8.913, 5.776, 17.317], [10.347, 7.894, 19.559], [2.434, 0.446, 14.598], [3.306, 3.238, 15.182], [5.456, 0.417, 16.93], [1.733, 8.895, 15.447], [10.311, 10.281, 16.786], [5.66, 2.787, 16.286], [2.415, 6.514, 15.665], [3.422, 5.834, 16.926], [10.115, 2.316, 17.465], [7.194, 0.166, 14.932], [9.184, 7.713, 17.161], [2.106, 1.497, 17.317], [10.052, 9.032, 18.082], [3.515, 9.704, 19.14], [5.074, 5.517, 16.278], [8.035, 2.754, 15.481], [0.943, 2.651, 19.496], [2.235, 1.96, 15.571], [2.643, 4.493, 17.767], [10.336, 4.873, 16.977]]}, "run_times": ["melt and quench of 2 cells with the learned potential PET-MAD, 64 runs (173 atoms): 2,351 to 5,609 s each on 4 vCPUs (AMD EPYC, Intel Xeon).", "r²SCAN relaxation, 127 runs (173 atoms): 161 to 933 s each on 16 vCPUs (AMD EPYC, Intel Xeon).", "HSE06 single point, 4 runs (173 atoms): 524 to 1,061 s each on 16 vCPUs (AMD EPYC, Intel Xeon)."]}